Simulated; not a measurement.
{"formula": "Mg2Zr2Pd3", "space_group": "R3m", "property": "relaxed structure and formation energy", "method": {"name": "r²SCAN", "program": "dft", "known_error": "On alloys and other crystals with few anions or none in our tests, it missed measured formation enthalpies by 0.05 eV per atom and volumes by 1.5% on average. Its competing phases and elements may have used any of our builds. Put on one zero, their energies agreed within 0.13 meV per atom in nine of ten, but about one magnetic run in fifty ended in another state."}, "notes": ["A learned potential took the relaxation's first steps, and DFT finished it. No distortion of lower symmetry was looked for, except any that an order of spins or orbitals brings, so the crystal may be unstable against one.", "The hull is built from a list of measured and predicted phases of these elements, in the same method. Most of those were relaxed by a learned potential and then loosely by DFT, which in a few left the potential's cell as it was.", "In our tests the cohesive energies of 22 transition metals missed by 0.4 eV per atom on average, and a compound carries its elements' errors in proportion.", "The states at the Fermi level are averaged over about 0.1 eV.", "A label such as Mg1 counts that element's sites, in the structure's order.", "The formation energy is relative to hcp Mg, ω-Zr (lower in r²SCAN than its usual form) and fcc Pd (ferromagnetic in r²SCAN, unlike the real metal; the moments lower that metal by about 10 meV per Pd atom).", "Our list of phases has no other structure of this formula, so none was compared."], "values": {"formation_energy_eV_per_atom": -0.549, "energy_above_hull_meV_per_atom": 78, "cohesive_energy_eV_per_atom": 4.42, "band_gap_eV": 0.0, "states_at_fermi_level_per_eV_per_atom": 0.4, "unenhanced_sommerfeld_coefficient_mJ_per_K2_per_mol_of_atoms": 0.95, "density_g_per_cm3": 6.88, "volume_Å3_per_atom": 18.97, "magnetic_order": "none", "dimensions_of_bonding": 3, "is_polar": true, "nearest_neighbours_Å": {"Zr–Pd": 2.75, "Mg–Pd": 2.76}, "neighbours": {"Mg1": "7 Pd (3 at 2.76, 1 at 2.79 and 3 at 2.80 Å) and 6 Zr (3 at 3.21 and 3 at 3.28 Å)", "Mg2": "5 Pd (1 at 2.78, 3 at 2.81 and 1 at 2.83 Å) and 6 Zr (3 at 3.16 and 3 at 3.20 Å)", "Zr1": "7 Pd (3 at 2.76, 1 at 2.79 and 3 at 2.82 Å) and 6 Mg (3 at 3.20 and 3 at 3.28 Å)", "Zr2": "5 Pd (1 at 2.75, 1 at 2.80 and 3 at 2.82 Å) and 6 Mg (3 at 3.16 and 3 at 3.21 Å)", "Pd1": "4 Mg (3 at 2.76 and 1 at 2.78 Å), 4 Zr (1 at 2.79 and 3 at 2.82 Å) and 3 Pd at 3.18 Å", "Pd2": "4 Mg (3 at 2.80 and 1 at 2.83 Å), 4 Zr (1 at 2.80 and 3 at 2.82 Å) and 6 Pd (3 at 3.18 and 3 at 3.21 Å)", "Pd3": "4 Zr (1 at 2.75 and 3 at 2.76 Å), 4 Mg (1 at 2.79 and 3 at 2.81 Å) and 3 Pd at 3.21 Å"}, "lowest_mixture_of_other_formulas": [{"formula": "MgZr2Pd2", "space_group": "P4_2/mnm", "share_of_atoms": 0.714, "formation_energy_eV_per_atom": -0.592, "structure_is_by_analogy": true}, {"formula": "MgPd", "space_group": "Pm-3m", "share_of_atoms": 0.286, "formation_energy_eV_per_atom": -0.717, "structure_is_from": "the Materials Project"}], "energy_above_that_mixture_meV_per_atom": 78}, "structure": {"cell": {"a": 4.556, "c": 22.16}, "sites": [["Mg", "3a", 0, 0, 0], ["Mg", "3a", 0, 0, 0.4959], ["Zr", "3a", 0, 0, 0.2445], ["Zr", "3a", 0, 0, 0.75], ["Pd", "3a", 0, 0, 0.3706], ["Pd", "3a", 0, 0, 0.6237], ["Pd", "3a", 0, 0, 0.874]], "relaxed_in": "r²SCAN", "before_relaxation": {"source": "a calculated one from the Open Quantum Materials Database", "space_group": "R3m", "cell": {"a": 4.569, "c": 22.107}, "sites": [["Mg", "3a", 0, 0, 0], ["Mg", "3a", 0, 0, 0.4932], ["Zr", "3a", 0, 0, 0.241], ["Zr", "3a", 0, 0, 0.7491], ["Pd", "3a", 0, 0, 0.3684], ["Pd", "3a", 0, 0, 0.6219], ["Pd", "3a", 0, 0, 0.8727]]}}, "notes_on_the_results": {"notes": ["No lower state came from starting with parallel or opposed spins."]}, "run_times": {"relaxation_and_ground_state": ["The learned potential PET-MAD, first guess at the structure, which DFT may not use (7 atoms): 12 s on 4 vCPUs (Intel Xeon).", "r²SCAN single point, 9 runs: from 6 s (7 atoms, 256 k-points, light settings) to 26 s (14 atoms, 128 k-points, spin-polarised, light settings) on 4 vCPUs, summing to 2.4 min.", "r²SCAN single point, 2 runs (14 atoms, 128 k-points, spin-polarised, light settings): 12 to 14 s each on 16 vCPUs (AMD EPYC).", "r²SCAN relaxation (7 atoms, 256 k-points, 5 steps): 16 s on 4 vCPUs (AMD EPYC).", "r²SCAN single point with band energies (7 atoms, 392 k-points, bands at 180 k-points): 27 s on 4 vCPUs (Intel Xeon).", "Together these used 20 vCPU-minutes."]}}